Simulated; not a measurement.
{"material": "amorphous Ti₇₉Ta₂₁ oxide", "family": "optical oxide films and glasses", "design": {"base": "Ti", "second": "Ta", "second_percent": 21, "third": null, "third_percent": 0, "fourth": null, "fourth_percent": 0}, "nominal_atomic_percent": {"O": 67.79, "Ta": 6.76, "Ti": 25.44}, "method": "One cell of this glass, which learned potentials quenched from the melt and DFT then relaxed. One cell's values scatter about the glass's. Springs kept the hot anions from pairing. So fast a quench leaves more disorder than a real glass has, and the composition may really crystallise or unmix. VASP then calculated the cells in r²SCAN+rVV10 at one k-point, without spin. A cell counts as relaxed if no force is over 0.15 eV/Å. A learned potential proposes how the ions follow a strain or a field, and directions in which it slides are pinned. That can leave one cell's modulus a fifth too high. The moduli are Voigt's averages, an upper bound. Neighbours are counted within 1.32 times the cation's usual distance to its three nearest anions, and their means are over the cations. The mean bond length averages each kind of bond's median. The formation energy is from the elements' crystals and molecules, whose runs had their own cutoff and k-meshes, with no correction. The electrons' responses are plain r²SCAN's. The spectrum is of independent electrons on a finer mesh, with the empty bands raised by HSE06's shift. Tauc's line is fitted where α is 30,000 to 200,000 per cm, and no gap is given where it ends well below the cells' lowest transitions. The index is at 633 nm, from ε∞ in a finite field, with that spectrum's dispersion.", "check_against_measurements": {"summary": "Against measurements on dense films and bulk glasses of oxides and oxynitrides, this method's mean error, and its root-mean-square error in a change, were: density 1% low and 5% (45 cases); Young's modulus 18% low and 21% (29 cases); index 1% high and 3% (34 cases); dielectric constant κ 3% low and 37% (76 cases); Tauc gap 13% low and 23% (31 cases, and 1 with no value). Over amorphous materials of all sorts, they were 1% high and 2% for 50 bond lengths, and 1% high and 13% for 53 coordination numbers. No formation energy or thermal conductivity was compared.", "properties": {"density": {"bar": "met", "least_change_taken_as_resolved": "12%"}, "Young's modulus": {"bar": "missed, with an error in a change of 21% (23% among films), against a bar of 11% and 64% for predicting no change", "least_change_taken_as_resolved": "26%"}, "refractive index": {"bar": "missed, with an error in a change of 4.1% among films, against a bar of 3.5% and 19% for predicting no change", "least_change_taken_as_resolved": "7%"}, "dielectric constant κ": {"bar": "missed, with an error in a change of 37% (45% among films), against a bar of 15% and 90% for predicting no change", "least_change_taken_as_resolved": "57%"}, "Tauc gap": {"bar": "missed, with an error in a change of 23%, against a bar of 9% and 39% for predicting no change", "least_change_taken_as_resolved": "26%"}, "mean bond length": {"bar": "missed, with an error in a change of 2.7% among films, against a bar of 2% and 22% for predicting no change", "least_change_taken_as_resolved": "4%"}, "mean coordination number": {"bar": "missed, with an error in a change of 13% (15% among films), against a bar of 10% and 69% for predicting no change", "least_change_taken_as_resolved": "17%"}}}, "atoms_in_the_cell": {"O": 65, "Ta": 6, "Ti": 25}, "density_g_per_cm3": 4.836, "youngs_modulus_gpa": 111.494, "mean_coordination": 5.742, "mean_bond_length_angstrom": 1.951, "formation_energy_ev_per_atom": -3.237, "static_dielectric_constant": 30.464, "refractive_index": 2.367, "tauc_gap_ev": 4.007, "bulk_modulus_gpa": 89.831, "shear_modulus_gpa": 43.11, "electronic_dielectric_constant": 5.279, "hse06_gap_between_levels_at_gamma_ev": 4.148, "failures": [], "structure_from_the_learned_potential": {"cubic_cell_side_angstrom": 10.44, "positions_angstrom": {"O": [[4.306, 4.306, 5.69], [5.488, 3.319, 0.467], [7.031, 7.92, 5.808], [4.184, 1.145, 0.882], [3.908, 9.404, 5.521], [7.272, 1.902, 8.563], [9.543, 4.297, 4.403], [4.81, 6.552, 4.583], [0.413, 7.441, 5.157], [5.807, 9.354, 0.238], [0.417, 1.401, 3.556], [3.277, 4.367, 0.282], [0.864, 6.789, 8.81], [0.506, 4.46, 9.903], [2.607, 3.7, 8.274], [5.508, 1.654, 6.009], [8.567, 7.038, 3.962], [0.262, 8.098, 2.495], [9.98, 1.87, 0.475], [9.273, 0.019, 9.363], [9.106, 6.314, 6.412], [2.986, 8.951, 0.051], [6.876, 7.863, 8.669], [5.375, 2.932, 3.319], [3.227, 6.326, 8.901], [2.209, 5.545, 6.247], [9.922, 8.353, 7.265], [2.622, 3.419, 4.164], [3.605, 1.015, 3.991], [0.33, 1.637, 8.182], [9.545, 5.488, 1.748], [6.62, 5.533, 10.209], [3.759, 9.136, 2.39], [4.406, 1.152, 8.752], [7.648, 4.555, 7.838], [1.223, 5.399, 3.654], [3.021, 1.601, 6.393], [4.794, 6.877, 0.692], [0.676, 3.401, 1.993], [8.211, 3.394, 10.393], [1.221, 9.661, 8.869], [9.335, 9.493, 4.43], [6.078, 10.071, 7.092], [2.647, 7.367, 3.889], [8.093, 2.575, 5.988], [7.025, 5.154, 5.15], [5.959, 0.414, 2.957], [6.209, 8.539, 3.311], [1.096, 10.219, 6.164], [0.78, 2.476, 5.637], [4.998, 3.899, 8.483], [2.191, 1.78, 10.045], [7.616, 7.947, 1.181], [4.099, 9.119, 8.263], [7.004, 1.087, 0.851], [4.999, 6.522, 7.174], [8.717, 10.209, 1.944], [1.058, 10.065, 1.255], [1.91, 6.834, 0.956], [10.419, 4.472, 7.151], [8.61, 10.436, 6.673], [2.121, 7.918, 6.962], [3.828, 5.134, 2.627], [6.388, 5.612, 2.466], [1.674, 9.732, 3.824]], "Ta": [[8.427, 4.44, 6.084], [6.557, 6.665, 3.97], [0.702, 3.466, 3.824], [3.185, 5.462, 4.324], [0.548, 6.458, 6.954], [10.279, 10.094, 2.94]], "Ti": [[0.782, 0.72, 10.113], [4.308, 10.153, 10.078], [5.865, 8.142, 7.275], [3.948, 5.104, 7.442], [6.997, 9.588, 1.816], [4.326, 0.351, 7.039], [2.13, 8.481, 1.786], [5.018, 5.192, 1.229], [5.56, 1.903, 1.781], [8.332, 1.434, 10.084], [8.886, 8.181, 5.655], [2.393, 8.174, 8.758], [6.787, 3.992, 9.265], [2.054, 8.476, 5.165], [1.12, 3.01, 7.383], [10.12, 6.459, 3.134], [1.986, 5.589, 10.099], [3.725, 2.853, 9.72], [4.399, 2.587, 4.802], [9.876, 3.927, 0.734], [4.631, 9.777, 3.754], [7.245, 1.208, 6.862], [1.851, 0.948, 5.012], [10.175, 10.153, 7.614], [6.44, 7.39, 10.407]]}}, "structure_relaxed_by_dft": {"cubic_cell_side_angstrom": 10.449, "positions_angstrom": {"O": [[4.304, 4.31, 5.708], [5.486, 3.329, 0.478], [7.034, 7.922, 5.817], [4.189, 1.172, 0.872], [3.879, 9.431, 5.527], [7.283, 1.894, 8.573], [9.578, 4.313, 4.424], [4.806, 6.561, 4.6], [0.4, 7.427, 5.152], [5.791, 9.366, 0.266], [0.426, 1.404, 3.574], [3.269, 4.375, 0.268], [0.856, 6.8, 8.833], [0.5, 4.453, 9.917], [2.615, 3.701, 8.273], [5.517, 1.675, 6.035], [8.569, 7.047, 3.962], [0.266, 8.115, 2.501], [9.996, 1.867, 0.45], [9.282, 0.018, 9.362], [9.097, 6.32, 6.429], [2.976, 8.964, 0.028], [6.866, 7.902, 8.673], [5.388, 2.931, 3.339], [3.208, 6.339, 8.914], [2.212, 5.566, 6.251], [9.935, 8.352, 7.261], [2.648, 3.435, 4.161], [3.607, 1.016, 3.996], [0.327, 1.622, 8.166], [9.576, 5.493, 1.761], [6.64, 5.543, 10.208], [3.753, 9.146, 2.365], [4.419, 1.148, 8.759], [7.676, 4.533, 7.853], [1.239, 5.396, 3.638], [3.037, 1.604, 6.391], [4.805, 6.891, 0.678], [0.69, 3.385, 1.985], [8.212, 3.387, 10.423], [1.219, 9.67, 8.862], [9.34, 9.497, 4.415], [6.077, 10.077, 7.058], [2.647, 7.384, 3.904], [8.12, 2.561, 5.997], [7.04, 5.14, 5.152], [5.928, 0.398, 2.945], [6.206, 8.543, 3.323], [1.095, 10.217, 6.158], [0.821, 2.495, 5.638], [4.999, 3.91, 8.509], [2.205, 1.771, 10.02], [7.614, 7.954, 1.187], [4.111, 9.125, 8.261], [6.995, 1.09, 0.859], [4.986, 6.535, 7.203], [8.724, 10.235, 1.925], [1.054, 10.079, 1.249], [1.924, 6.828, 0.98], [10.442, 4.478, 7.158], [8.61, 10.404, 6.673], [2.107, 7.929, 6.964], [3.847, 5.147, 2.628], [6.388, 5.627, 2.478], [1.679, 9.745, 3.817]], "Ta": [[8.455, 4.441, 6.087], [6.567, 6.668, 3.994], [0.721, 3.462, 3.827], [3.183, 5.479, 4.332], [0.533, 6.466, 6.973], [10.288, 10.105, 2.925]], "Ti": [[0.797, 0.717, 10.108], [4.305, 10.176, 10.1], [5.852, 8.154, 7.278], [3.944, 5.097, 7.438], [6.999, 9.59, 1.822], [4.337, 0.362, 7.054], [2.129, 8.494, 1.77], [5.022, 5.199, 1.231], [5.568, 1.913, 1.8], [8.335, 1.428, 10.108], [8.886, 8.201, 5.663], [2.409, 8.175, 8.758], [6.798, 3.991, 9.274], [2.029, 8.488, 5.175], [1.131, 3.011, 7.397], [10.139, 6.472, 3.154], [1.967, 5.598, 10.114], [3.754, 2.859, 9.748], [4.402, 2.588, 4.82], [9.884, 3.928, 0.751], [4.619, 9.756, 3.758], [7.262, 1.207, 6.866], [1.865, 0.939, 5.006], [10.177, 10.159, 7.634], [6.447, 7.391, 10.407]]}}, "run_times": ["melt and quench on the learned potential PET-MAD-S 1.6 (with VASP's single points, to correct its pressure), 6 runs (96 to 103 atoms): 4,064 to 11,434 s each on 4 vCPUs (AMD EPYC, Intel Xeon).", "r²SCAN+rVV10 relaxation in VASP, 6 runs (96 to 103 atoms): 634 to 6,571 s each on 16 vCPUs (AMD EPYC, Intel Xeon).", "r²SCAN response to a field in VASP, 4 runs (96 to 103 atoms): 1,171 to 1,862 s each on 16 vCPUs (AMD EPYC, Intel Xeon).", "r²SCAN+rVV10 force constants in VASP, 4 runs (96 to 103 atoms): 733 to 1,206 s each on 16 vCPUs (AMD EPYC, Intel Xeon).", "r²SCAN+rVV10 elastic constants in VASP, 6 runs (96 to 103 atoms): 985 to 3,272 s each on 16 vCPUs (AMD EPYC).", "HSE06 levels in VASP, 4 runs (96 to 103 atoms): 158 to 501 s each on 16 vCPUs (AMD EPYC, Intel Xeon).", "r²SCAN optical spectrum in VASP, 4 runs (96 to 103 atoms): 568 to 1,203 s each on 16 vCPUs (AMD EPYC)."]}